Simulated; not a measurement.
{"series": "cyclo[C(CH3)(SiI)CHCHCHCH]* → cyclo[C(CH3)(Si)CHCHCHCH]* + I*, on the clean faces of conductors", "what_changes": "the face", "about": "These values are gathered from the members' own records, and the series may have further members that aren't given here. A pair of members is compared in the methods that have both. The methods disagree on it if two put it in opposite orders, each by more than any stated margin, and it's otherwise too close to tell if one is within that margin. Signs are counted likewise. A percentage is null where the mean size is within the margin. Agreement between methods doesn't show that they're right.", "quantities": [{"quantity": "the reaction's energy, in eV", "methods_and_checks": ["Plane-wave PAW DFT. rev-vdW-DF2 made the structures and vibrations, from starts that learned potentials proposed, and r²SCAN+rVV10, optB88-vdW and RPBE are single points on those structures. optB88-vdW is close kin to rev-vdW-DF2, so their agreement shows little, and RPBE has no dispersion, so it binds large fragments too weakly. A star marks what is adsorbed. Each fragment is alone in its cell on a clean face, where a film that grows is crowded and rough. Energies are electronic, with no zero-point energy unless they say so. Against 9 binding energies of H, O and small molecules on Ru, Rh and Ir, derived from measurements, the mean absolute error was 0.33 eV (29% of the mean size) in rev-vdW-DF2, 0.49 (43%) in r²SCAN+rVV10, 0.33 (29%) in optB88-vdW and 0.29 (25%) in RPBE. In rev-vdW-DF2, all of them were too strong. RPBE's error is mostly that of NH₃ and two alkanes, which it binds too weakly or not at all. In rev-vdW-DF2, 7 differences between them of over 0.2 eV (0.61 on average) were 25% off, and 100% had the right sign. So rev-vdW-DF2 missed our pass mark (0.2 eV and 25%, with differences under 50% off and 85% right in sign). Trends between faces are barely tested. No measured case had a halogen, a precursor or a large ligand, or was on Mo or a compound."], "members": [{"member": "HfSi(210)", "rev-vdW-DF2": 0.17, "r²SCAN+rVV10": 0.2, "optB88-vdW": 0.21, "RPBE": 0.09}, {"member": "PtSi(011)", "rev-vdW-DF2": -0.35, "r²SCAN+rVV10": -0.39, "optB88-vdW": -0.33, "RPBE": -0.65}, {"member": "ScSi(010)", "rev-vdW-DF2": -2.49, "r²SCAN+rVV10": -2.71, "optB88-vdW": -2.54, "RPBE": -2.81}, {"member": "ZrSi₂(021)", "rev-vdW-DF2": -1.01, "r²SCAN+rVV10": -1.03, "optB88-vdW": -0.99, "RPBE": -1.28}], "agreement": {"margin": 0.05, "all methods but RPBE": {"on_each_member's_sign": {"agree": 4, "disagree": 0}, "on_each_pair's_order": {"agree": 6, "disagree": 0}}, "all methods": {"on_each_member's_sign": {"agree": 4, "disagree": 0}, "on_each_pair's_order": {"agree": 6, "disagree": 0}}, "r²SCAN+rVV10 against rev-vdW-DF2": {"on_each_member's_sign": {"agree": 4, "disagree": 0}, "on_each_pair's_order": {"agree": 6, "disagree": 0}, "mean_difference": -0.0625, "mean_absolute_difference_as_percent_of_the_mean_size": 7.7, "mean_absolute_difference_in_changes_between_members_as_percent_of_their_mean_size": 8.9}, "optB88-vdW against rev-vdW-DF2": {"on_each_member's_sign": {"agree": 4, "disagree": 0}, "on_each_pair's_order": {"agree": 6, "disagree": 0}, "mean_difference": 0.0075, "mean_absolute_difference_as_percent_of_the_mean_size": 3.2, "mean_absolute_difference_in_changes_between_members_as_percent_of_their_mean_size": 3.1}, "RPBE against rev-vdW-DF2": {"on_each_member's_sign": {"agree": 4, "disagree": 0}, "on_each_pair's_order": {"agree": 6, "disagree": 0}, "mean_difference": -0.242, "mean_absolute_difference_as_percent_of_the_mean_size": 24.1, "mean_absolute_difference_in_changes_between_members_as_percent_of_their_mean_size": 8.7}}}, {"quantity": "the barrier, as the rise from the reactants to the highest of them, the top and the products, in eV", "methods_and_checks": ["Plane-wave PAW DFT. rev-vdW-DF2 made the structures and vibrations, from starts that learned potentials proposed, and r²SCAN+rVV10, optB88-vdW and RPBE are single points on those structures. optB88-vdW is close kin to rev-vdW-DF2, so their agreement shows little, and RPBE has no dispersion, so it binds large fragments too weakly. A star marks what is adsorbed. Each fragment is alone in its cell on a clean face, where a film that grows is crowded and rough. Energies are electronic, with no zero-point energy unless they say so. Against 15 barriers of small molecules on Ru, Rh, Ir and NiAl, derived from measurements (three are those of functionals that match molecular beams, one of them RPBE), the mean absolute error was 0.41 eV (46% of the mean size) in rev-vdW-DF2, 0.50 (55%) in r²SCAN+rVV10, 0.35 (39%) in optB88-vdW and 0.16 (18%) in RPBE. On average rev-vdW-DF2 put the 7 from the gas 0.56 eV (77%) too low, the 5 splittings on the surface 0.29 eV (31%) too low and the 3 recombinations 0.28 eV (22%) too high. In rev-vdW-DF2, 29 differences between them of over 0.2 eV (0.87 on average) were 58% off, and 86% had the right sign. So rev-vdW-DF2 missed our pass mark (0.2 eV and 25%, with differences under 50% off and 85% right in sign). RPBE met it. Trends between faces are barely tested. No measured case had a halogen, a precursor or a large ligand, or was on Mo or a silicide."], "members": [{"member": "HfSi(210)", "note": "On the lowest proposed path DFT found no saddle, and its start relaxed straight to the products.", "rev-vdW-DF2": 0.26, "r²SCAN+rVV10": 0.26, "optB88-vdW": 0.24, "RPBE": 0.21}, {"member": "PtSi(011)", "note": "On a rigid slab the saddle has no imaginary mode, so its lowest one is left out of the rates.", "rev-vdW-DF2": 0.05, "r²SCAN+rVV10": 0.08, "optB88-vdW": 0.06, "RPBE": 0.0}, {"member": "ScSi(010)", "rev-vdW-DF2": 0.03, "r²SCAN+rVV10": 0.04, "optB88-vdW": 0.02, "RPBE": 0.0}, {"member": "ZrSi₂(021)", "rev-vdW-DF2": 0.22, "r²SCAN+rVV10": 0.35, "optB88-vdW": 0.16, "RPBE": 0.0}], "agreement": {"margin": 0.05, "all methods but RPBE": {"on_each_member's_sign": {"agree": 2, "disagree": 0, "too_close_to_tell": 2}, "on_each_pair's_order": {"agree": 4, "disagree": 1, "too_close_to_tell": 1}}, "all methods": {"on_each_member's_sign": {"agree": 1, "disagree": 0, "too_close_to_tell": 3}, "on_each_pair's_order": {"agree": 2, "disagree": 1, "too_close_to_tell": 3}}, "r²SCAN+rVV10 against rev-vdW-DF2": {"on_each_member's_sign": {"agree": 2, "disagree": 0, "too_close_to_tell": 2}, "on_each_pair's_order": {"agree": 4, "disagree": 0, "too_close_to_tell": 2}, "mean_difference": 0.0425, "mean_absolute_difference_as_percent_of_the_mean_size": 30.4, "mean_absolute_difference_in_changes_between_members_as_percent_of_their_mean_size": 47.7}, "optB88-vdW against rev-vdW-DF2": {"on_each_member's_sign": {"agree": 2, "disagree": 0, "too_close_to_tell": 2}, "on_each_pair's_order": {"agree": 4, "disagree": 0, "too_close_to_tell": 2}, "mean_difference": -0.02, "mean_absolute_difference_as_percent_of_the_mean_size": 17.9, "mean_absolute_difference_in_changes_between_members_as_percent_of_their_mean_size": 25.6}, "RPBE against rev-vdW-DF2": {"on_each_member's_sign": {"agree": 1, "disagree": 0, "too_close_to_tell": 3}, "on_each_pair's_order": {"agree": 2, "disagree": 0, "too_close_to_tell": 4}, "mean_difference": -0.0875, "mean_absolute_difference_as_percent_of_the_mean_size": 62.5, "mean_absolute_difference_in_changes_between_members_as_percent_of_their_mean_size": 66.3}}}]}